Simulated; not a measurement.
{"formula": "Sr2CoMoO6", "space_group": "P-1", "property": "altermagnetism and spin splitting", "method": {"name": "r²SCAN+U (U = 2.3 eV on Co and 2.7 eV on Mo)", "program": "dft", "known_error": "Its classing of a given order agreed with a second analysis for all 137 antiferromagnets in our tests, so it is as sure as the calculated order and structure."}, "notes": ["The remaining notes are on the crystal's structure and ground state.", "In our tests on oxides, the gap in r²SCAN with a U missed measured ones by 0.5 eV on average, and was about as often too wide as too narrow.", "r²SCAN+U can choose the wrong magnetic order, or give one to a crystal that really has none.", "With a U, an order of the d orbitals can distort a crystal far more than it really does."], "caution": "The crystal's structure or ground state is in some doubt; see the notes after the results.", "structure": {"cell": {"a": 5.573, "b": 5.582, "c": 5.591, "alpha": 119.51, "beta": 119.88, "gamma": 90.26}, "sites": [["Sr", "2i", 0.2522, 0.747, 0.4996], ["Co", "1a", 0, 0, 0], ["Mo", "1e", 0.5, 0.5, 0], ["O", "2i", 0.2219, 0.7017, 0.9925], ["O", "2i", 0.2752, 0.2067, 0.9616], ["O", "2i", 0.2832, 0.2809, 0.5206]], "relaxed_in": "r²SCAN+U (U = 2.3 eV on Co and 2.7 eV on Mo)", "starting_structure": "a calculated one from the Materials Project"}, "values": {"is_altermagnet": false, "largest_spin_moment_within_a_sphere_μB": 2.61}, "ground_state": {"method": "r²SCAN+U", "program": "dft", "energy_above_hull_meV_per_atom": 0, "magnetic_order": "antiferromagnetic"}, "notes_on_the_results": {"notes": ["In the calculated order, spins are opposed in 2/5 of the Co–Co pairs at 5.59 Å and in all at 5.63 Å. The real crystal's pattern can be another.", "It isn't an altermagnet, since a translation takes one spin's atoms to the other's, which makes the two spins' bands the same at every k-point. None of the orders that were searched is one.", "The remaining notes are on the crystal's structure and ground state.", "The crystal's relaxation began in space group I4/m with 10 atoms in the primitive cell, and didn't keep that symmetry."]}}